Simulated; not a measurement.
{"formula": "Cu3V2O8", "space_group": "P2_1/c", "property": "infrared spectrum", "method": {"name": "PBEsol+U (U = 7 eV on Cu and 2.4 eV on V), from the harmonic vibrations at Γ and the Born charges", "program": "dft", "known_error": "In our tests of r²SCAN on 200 measured infrared and Raman lines of 41 crystals, half of the frequencies were within 1.6% and nine in ten within 7%, soft ones worst, but no intensity was compared with a measurement; none of those tests was in PBEsol+U."}, "notes": ["By symmetry, the optical modes are 18Ag + 18Bg, seen in Raman spectra alone; and 20Au + 19Bu, seen in infrared spectra alone.", "The lines are at their harmonic, transverse frequencies. Stability away from Γ wasn't calculated. Only some are described one by one, mostly the strongest. Intensities are areas, averaged over directions and for a mole of the formula as it's written. A relative one has the largest as 100. Brackets give the direction of the field that is absorbed. Only the main shares of the kinetic energy are given. A line with no motion named may still stretch bonds.", "The remaining notes are on the crystal's structure and ground state.", "r²SCAN can choose the wrong magnetic order, or give one to a crystal that really has none."], "caution": "Some of these results are doubtful; see the notes after them.", "values": {"infrared_active_lines": 39, "strongest_line_cm-1": 678, "its_intensity_km_per_mol": 2684, "total_intensity_km_per_mol": 11891, "highest_polar_longitudinal_frequency_cm-1": 933, "lines": [{"frequency_cm-1": 88, "symmetry": "Au (∥ b)", "relative_intensity": 0, "raman_active": false, "kinetic_energy": "Cu 93%"}, {"frequency_cm-1": 137, "symmetry": "Bu (⊥ b)", "relative_intensity": 9, "raman_active": false, "kinetic_energy": "Cu 59%, O 28%"}, {"frequency_cm-1": 379, "symmetry": "Au (∥ b)", "relative_intensity": 9, "raman_active": false, "kinetic_energy": "O 59%, Cu 31%", "motion": "stretches Cu–O"}, {"frequency_cm-1": 678, "symmetry": "Au (∥ b)", "relative_intensity": 100, "raman_active": false, "kinetic_energy": "O 68%, V 31%", "motion": "stretches V–O antisymmetrically"}, {"frequency_cm-1": 703, "symmetry": "Bu (⊥ b)", "relative_intensity": 98, "raman_active": false, "kinetic_energy": "O 74%, V 25%", "motion": "stretches V–O antisymmetrically"}, {"frequency_cm-1": 749, "symmetry": "Bu (⊥ b)", "relative_intensity": 84, "raman_active": false, "kinetic_energy": "O 73%, V 27%", "motion": "stretches V–O antisymmetrically"}, {"frequency_cm-1": 817, "symmetry": "Au (∥ b)", "relative_intensity": 19, "raman_active": false, "kinetic_energy": "O 82%, V 18%", "motion": "stretches V–O"}, {"frequency_cm-1": 848, "symmetry": "Bu (⊥ b)", "relative_intensity": 36, "raman_active": false, "kinetic_energy": "O 89%", "motion": "stretches V–O"}, {"frequency_cm-1": 882, "symmetry": "Au (∥ b)", "relative_intensity": 23, "raman_active": false, "kinetic_energy": "O 82%, V 17%", "motion": "stretches V–O"}, {"frequency_cm-1": 900, "symmetry": "Bu (⊥ b)", "relative_intensity": 14, "raman_active": false, "kinetic_energy": "O 76%, V 24%", "motion": "stretches V–O antisymmetrically"}], "all_absorbing_lines_cm-1": [88, 91, 107, 121, 129, 137, 145, 165, 176, 188, 209, 211, 227, 243, 245, 254, 268, 277, 289, 331, 332, 355, 367, 379, 397, 422, 438, 440, 462, 487, 493, 678, 703, 749, 767, 817, 848, 882, 900], "their_relative_intensities": [0, 1, 0, 2, 0, 9, 0, 0, 0, 1, 2, 0, 3, 1, 0, 6, 0, 0, 2, 3, 1, 3, 0, 9, 4, 5, 1, 5, 0, 0, 8, 100, 98, 84, 5, 19, 36, 23, 14]}, "structure": {"cell": {"a": 6.225, "b": 7.925, "c": 6.446, "beta": 110.2}, "sites": [["Cu", "2a", 0, 0, 0], ["Cu", "4e", 0.263, 0.2434, 0.3946], ["V", "4e", 0.2543, 0.6168, 0.1466], ["O", "4e", 0.0242, 0.7374, 0.5475], ["O", "4e", 0.2313, 0.0104, 0.8595], ["O", "4e", 0.2481, 0.0046, 0.4323], ["O", "4e", 0.4939, 0.224, 0.2636]], "relaxed_in": "r²SCAN", "starting_structure": "a measured one from the Crystallography Open Database"}, "ground_state": {"method": "r²SCAN", "program": "dft", "energy_above_hull_meV_per_atom": 1, "magnetic_order": "antiferromagnetic"}, "notes_on_the_results": {"notes": ["Perturbation theory here doesn't take r²SCAN with spin, so the crystal was relaxed again in PBEsol+U, with a U of 7 eV on Cu and 2.4 eV on V. These results are for that crystal, and the structure that is given is the one from which it began. The new cell is 0.2% smaller, and its gap on the k-mesh is 1.65 eV.", "The second strongest line, at 703 cm⁻¹, is 98% as strong as the strongest, so a small error could make them change places.", "The Born charges, as means over directions and each element's atoms, are 2.35 for Cu, 4.34 for V and −1.97 for O.", "The remaining notes are on the crystal's structure and ground state.", "Without a U, the gap in r²SCAN of a compound with moments on an open d shell can be several times too narrow."]}, "run_times": {"this_property": ["PBEsol+U single point, 3 runs (26 atoms, spin-polarised): from 15 s (45 k-points) to 35 s (144 k-points) on 16 vCPUs (AMD EPYC), summing to 75 s.", "PBEsol+U search for the lowest filling of the orbitals (26 atoms, 8 k-points, spin-polarised, light settings): 19 s on 4 vCPUs (AMD EPYC).", "PBEsol+U relaxation (26 atoms, 45 k-points, spin-polarised, 8 steps): 79 s on 16 vCPUs (AMD EPYC).", "PBEsol+U single point with band energies, 3 runs (26 atoms, 144 k-points, spin-polarised): from 86 s (bands at 30 k-points) to 1.9 min (bands at 128 k-points) on 16 vCPUs (AMD EPYC), summing to 5.2 min.", "PBEsol+U DFPT Γ-point phonons, permittivity and Born charges with their ground state (26 atoms, 48 k-points, 192-point k-mesh for the field's response in a reduced basis, spin-polarised): 27 min on 32 vCPUs (AMD EPYC).", "Together these used 17 vCPU-hours."]}}